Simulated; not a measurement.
{"formula": "Sc2TeS2", "space_group": "Immm", "property": "point defect", "of": {"defect": "interstitial S"}, "method": {"name": "r²SCAN+rVV10 supercell at one k-point, searched from several starting structures in PBEsol, corrected for its size, and set against HSE06's band edges", "program": "VASP 6.6.1, with our DFT code for the band edges and the permittivity, and pydefect 0.10.1 for the correction"}, "notes": ["Charges from 0 to −2 were calculated, in a supercell of 50 atoms whose images lie 10.9 Å apart. There, at one mean-value k-point, away from Γ, VASP relaxed nine defect structures with PBEsol, and then, with r²SCAN+rVV10, the best at each charge that the defect held. A relaxation stops, often at its first step in the second functional, once it is predicted to gain under 4 meV more in the first or 8 meV in the second, and that gain is counted. One that runs out of steps may have up to 50 meV left. The size correction (after Kumagai and Oba) uses a static permittivity of 17 to 24 by axis.", "Only its likeliest places were calculated, so a lower one may have been missed. Only the nearest neighbours are listed, so longer bonds may be left out.", "The remaining notes are on the crystal's structure and ground state.", "Without spin–orbit coupling, a narrow gap in r²SCAN+rVV10 of a compound of Sb, Te, Hg or Tl can be too wide as well as too narrow."], "structure": {"cell": {"a": 3.9, "b": 5.079, "c": 12.531}, "sites": [["Sc", "4i", 0, 0, 0.1707], ["Te", "2b", 0, 0.5, 0.5], ["S", "4j", 0.5, 0, 0.3044]], "relaxed_in": "r²SCAN+rVV10", "starting_structure": "a calculated one, made by putting other elements into a structure from the Materials Project or the Crystallography Open Database and relaxing it with the learned potential PET-OMat"}, "values": {"host_band_gap_eV": 1.53, "stable_charges": [0], "further_charges_may_be_stable": true, "transition_levels": [], "formation_energy_with_fermi_level_at_valence_band_top_eV": {"0": 1.11, "-2": 4.58}, "formation_energy_with_fermi_level_in_mid_gap_eV": 1.11, "growth_for_these_energies": {"favours_the_defect": "most", "chemical_potentials_from_elements_at_0_K_eV": {"S": -1.29}, "in_equilibrium_with": ["the phases into which the crystal would decompose, in its place", "elemental Te", "solid Sc₂S₃ from the Materials Project", "solid Sc₂Te₃ from the Materials Project"]}, "opposite_growth": {"chemical_potentials_from_elements_at_0_K_eV": {"S": -1.83}, "in_equilibrium_with": ["the phases into which the crystal would decompose, in its place", "solid Sc₂S₃ from the Materials Project", "solid Sc₃S₄ (structure by analogy)"], "adds_to_formation_energy_eV": 0.54}}, "ground_state": {"method": "r²SCAN+rVV10", "program": "our DFT code", "energy_above_hull_meV_per_atom": 25, "magnetic_order": "none"}, "notes_on_the_results": {"notes": ["Aligned by the mean electrostatic potential, HSE06's valence-band top lies 0.19 eV below r²SCAN+rVV10's, and its conduction-band bottom 0.28 eV above r²SCAN+rVV10's, whose gap is 1.05 eV with the supercell's settings. These values leave out spin–orbit coupling, which narrows the ground state's gap by 0.08 eV. Unless it is said below, a deep level stays put while those edges move, so its depth changes by that edge's shift.", "The defect is neutral at every Fermi level, with no level in the gap. No negative state was found to be stable in the gap (though the crossing (0/−2) lies only 0.21 eV inside the conduction band).", "At a charge of 0, it has 1 Te at 2.53 Å and 4 Sc at 2.79 to 2.90 Å, and one Te atom has moved 1.5 Å away from it.", "At a charge of −2 it or the atoms near it can rearrange, but the best such structure that was found misses being stable by 0.42 eV where it comes nearest: it has 3 Sc at 2.51 to 2.58 Å and 2 S at 2.82 Å, and one Te atom has moved 1.1 Å away from it.", "These energies put the crystal 25 meV per atom above its competing phases of other formulas, which is within the functional's error, so it is taken as level with them, which narrows the chemical potentials' range or fixes them. From its element at 0 K, whatever else that would form, it costs 1.29 eV less.", "No run was made at a positive charge, since the search stops where PBEsol shows no level of the defect's own for more holes, so such a state isn't ruled out."], "on_the_method": {"known_error": "This sort of defect wasn't checked systematically, but donors' levels deeper than 0.1 eV were 0.4 eV from measured ones on average, and anion vacancies' 0.6 eV; formation energies were 0.5 eV off for Schottky and Frenkel pairs, nearly all in halides, and a like calculation of neutral oxygen vacancies was 0.8 eV off."}}, "run_times": {"this_property": ["Our DFT code, r²SCAN single point, 2 runs (5 atoms): 5 s (72 k-points) and 12 s (320 k-points) on 4 vCPUs (AMD EPYC).", "Our DFT code, r²SCAN single point with band energies, 3 runs (5 atoms, 72 k-points): from 7 s (bands at 12 k-points) to 46 s (bands at 109 k-points) on 4 vCPUs, summing to 61 s.", "Our DFT code, HSE06 single point with band energies (5 atoms, 144 k-points, bands at 6 k-points): 1.8 min on 16 vCPUs (Intel Xeon).", "Our DFT code, r²SCAN single point with band energies (5 atoms, 243 k-points, bands at 4 k-points): 4 s on 4 vCPUs (AMD EPYC 9R45).", "Our DFT code, r²SCAN DFPT Γ-point phonons, permittivity and Born charges with their ground state (5 atoms, 144 k-points, 576-point k-mesh for the density and further k-points of its own for the field's response): 1.9 min on 4 vCPUs (Intel Xeon Platinum 8375C).", "pydefect, finite-size charge corrections, 5 runs: 2 s each on 4 vCPUs, summing to 10 s.", "Its runs, timed or not, include those on the perfect crystal, and any on an element, but not those behind its hull of competing phases."]}}